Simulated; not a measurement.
{"formula": "BaFe2P4", "space_group": "I4/mmm", "property": "orbital make-up of the electronic states", "method": {"name": "r²SCAN, with Löwdin's projections of the states", "program": "our DFT code", "known_error": "In our tests on 61 crystals, our DFT code and VASP agreed within 0.05 eV on a centre and 1 point on a share nine times in ten, but another choice of orbitals often changes a share by 10 to 60% of itself, and typically moves a centre by 0.1 eV, or by 0.3 for an early metal's d and 0.7 for a metal's p."}, "notes": ["Our DFT code projects the states on free atoms' orbitals, made orthogonal by Löwdin's method, and our own script averages over energy, so counts and shares are approximate.", "A shell's centre is the mean energy of the middle 80% of its filled states, over all its element's atoms, and its marks are the means around their 10% and 90% points. Its count includes its share of the bonds, so a formally empty shell has one too.", "Energies are from the Fermi level, and states are counted down to −12 eV, or −17 for Ba 5p and P 3p. A shell may have gaps between its marks, so its centre is a mean and needn't be a level. Weight in a distant band can pull a mark far out, and the centre too.", "Densities of states are of both spins, and are converged to about 5%, except beside narrow peaks and in dips. Those at the Fermi level are averaged over about 0.1 eV, so beside a steep edge they take in its tail.", "The rest of the states lies in shells that aren't named, such as most elements' outer s, or in no orbital, as between the atoms. Most metals' empty p shells aren't projected on, so their neighbours' counts and shares take in part of that weight.", "The empty d shell of Ba is projected on for the shares, and not for the counts.", "The d shell of Ba is wide enough to take in part of the neighbours' states, so its weight at the Fermi level can be too high.", "These states are calculated without spin–orbit coupling, which would split Ba 5p.", "The remaining notes are on the crystal's structure and ground state.", "r²SCAN puts the magnetic metals Cr, Fe and Co too low in energy beside many of their compounds, so one that has been made can seem unstable, most of all where that element is among its competing phases.", "r²SCAN can give a metal moments that are too large, or that the real one lacks, and can choose the wrong order."], "caution": "The crystal's structure or ground state is in some doubt; see the notes after the results.", "values": {"filled_shells": {"Ba 5p": {"electrons_per_atom": 6.0, "centre_eV": -13.28, "lower_mark_eV": -14.2, "upper_mark_eV": -11.5}, "Fe 3d": {"electrons_per_atom": 7.0, "centre_eV": -2.31, "lower_mark_eV": -4.7, "upper_mark_eV": -0.6}, "P 3p": {"electrons_per_atom": 3.7, "centre_eV": -4.33, "lower_mark_eV": -8.6, "upper_mark_eV": -1.6}}, "states_at_the_fermi_level_per_eV_per_atom": 0.66, "mean_states_per_eV_per_atom_in_ranges_from_the_fermi_level": {"−1.5 to 0 eV": 0.65, "−0.3 to 0 eV": 0.59, "0 to 0.3 eV": 0.55, "0 to 1.5 eV": 0.48}, "shares_at_the_fermi_level_percent": {"Fe 3d": 60, "P 3p": 19, "Ba 5d": 7, "the rest": 14}, "states_at_the_fermi_level_per_eV_per_atom_of_its_element": {"Ba 5d": 0.31, "Fe 3d": 1.39, "P 3p": 0.22}}, "structure": {"cell": {"a": 6.692, "c": 5.564}, "sites": [["Ba", "2a", 0, 0, 0], ["Fe", "4d", 0, 0.5, 0.25], ["P", "8j", 0.2515, 0.5, 0]], "relaxed_in": "r²SCAN", "starting_structure": "a calculated one from the Alexandria database"}, "ground_state": {"method": "r²SCAN", "program": "our DFT code", "energy_above_hull_meV_per_atom": 118, "magnetic_order": "antiferromagnetic", "kind_of_order_is_decided_in_this_method": false}, "notes_on_the_results": {"notes": ["Within 1.5 eV of the Fermi level the density of states, per eV and atom and averaged over about 0.1 eV, is highest (1.40) at −1.40 eV. It stays above half of that from −1.83 to −1.18 eV, which reaches beyond those 1.5 eV. Within 1.5 eV of the Fermi level it is lowest (0.30) at −0.55 eV.", "The remaining notes are on the crystal's structure and ground state.", "The magnetic order is undecided, since the lowest states are too close to rank with confidence."]}, "run_times": {"this_property": ["Our DFT code, r²SCAN single point with density of states, 2 runs (14 atoms, 252 k-points, 1,200-point k-mesh for the density of states, spin-polarised): 45 to 69 s each on 16 vCPUs.", "Of these, the runs added for the analysis of the shells (methods run: r²SCAN) used 12 vCPU-minutes.", "Of these, the runs added for the analysis of the Fermi level (methods run: r²SCAN) used 18 vCPU-minutes.", "A calculation may also rest on runs that weren't added for it."]}}